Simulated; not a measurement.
{"formula": "SrZnIn3", "space_group": "Cmcm", "property": "relaxed structure and formation energy", "method": {"name": "r²SCAN", "program": "dft", "known_error": "On alloys and other crystals with few anions or none in our tests, it missed measured formation enthalpies by 0.05 eV per atom and volumes by 1.5% on average. Its competing phases and elements may have used any of our builds. Put on one zero, their energies agreed within 0.13 meV per atom in nine of ten, but about one magnetic run in fifty ended in another state."}, "notes": ["A learned potential took the relaxation's first steps, and DFT finished it. No distortion of lower symmetry was looked for, except any that an order of spins or orbitals brings, so the crystal may be unstable against one.", "The hull is built from a list of measured and predicted phases of these elements, in the same method. Most of those were relaxed by a learned potential and then loosely by DFT, which in a few left the potential's cell as it was.", "The states at the Fermi level are averaged over about 0.1 eV.", "A label such as In1 counts that element's sites, in the structure's order.", "The formation energy is relative to fcc Sr (ferromagnetic in r²SCAN, unlike the real metal; the moments lower that metal by about 8 meV per Sr atom), hcp Zn and tetragonal In."], "structure": {"cell": {"a": 6.548, "b": 12.079, "c": 6.567}, "sites": [["Sr", "4c", 0, 0.2457, 0.25], ["Zn", "4c", 0, 0.6351, 0.25], ["In", "4c", 0, 0.8518, 0.25], ["In", "8e", 0.2617, 0, 0]], "relaxed_in": "r²SCAN", "before_relaxation": {"source": "a calculated one from the Alexandria database", "space_group": "Cmcm", "cell": {"a": 6.645, "b": 12.267, "c": 6.568}, "sites": [["Sr", "4c", 0, 0.2463, 0.25], ["Zn", "4c", 0, 0.6354, 0.25], ["In", "4c", 0, 0.8504, 0.25], ["In", "8e", 0.2598, 0, 0]]}}, "values": {"formation_energy_eV_per_atom": -0.418, "energy_above_hull_meV_per_atom": 0, "cohesive_energy_eV_per_atom": 2.51, "band_gap_eV": 0.0, "states_at_fermi_level_per_eV_per_atom": 0.27, "unenhanced_sommerfeld_coefficient_mJ_per_K2_per_mol_of_atoms": 0.63, "density_g_per_cm3": 6.36, "volume_Å3_per_atom": 25.97, "magnetic_order": "none", "dimensions_of_bonding": 3, "is_polar": false, "nearest_neighbours_Å": {"Zn–In": 2.62, "Sr–In": 3.49}, "neighbours": {"Sr": "12 In at 3.49 to 3.82 Å and 4 Zn (2 at 3.54 and 2 at 3.59 Å)", "Zn": "5 In (1 at 2.62 and 4 at 2.79 Å) and 4 Sr (2 at 3.54 and 2 at 3.59 Å)", "In1": "1 Zn at 2.62 Å, 4 In at 2.97 Å and 4 Sr (2 at 3.49 and 2 at 3.52 Å)", "In2": "2 Zn at 2.79 Å, 6 In at 2.97 to 3.43 Å and 4 Sr (2 at 3.80 and 2 at 3.82 Å) [distorted cuboctahedron]"}, "lowest_mixture_of_other_formulas": [{"formula": "SrIn4", "space_group": "I4/mmm", "share_of_atoms": 0.578, "formation_energy_eV_per_atom": -0.407, "structure_is_from": "the Materials Project"}, {"formula": "Sr4Zn51", "space_group": "R-3", "share_of_atoms": 0.216, "formation_energy_eV_per_atom": -0.219, "structure_is_from": "the Materials Project"}, {"formula": "SrIn2", "space_group": "P6_3/mmc", "share_of_atoms": 0.206, "formation_energy_eV_per_atom": -0.621, "structure_is_from": "the Materials Project"}], "energy_above_that_mixture_meV_per_atom": -8}, "notes_on_the_results": {"notes": ["Another structure of this formula, one from the Materials Project in space group I4mm, lies 3 meV per atom below the crystal, which counts as a tie, and has nearly the same volume.", "No moments survive from a start with parallel spins.", "Its electrons could fill whole bands, but these overlap the next by at least 1.80 eV."]}, "run_times": {"relaxation_and_ground_state": ["The learned potential PET-MAD, first guess at the structure, which DFT may not use (10 atoms): 11 s on 4 vCPUs (AMD EPYC).", "r²SCAN single point, 4 runs (10 atoms): from 11 s (36 k-points, spin-polarised) to 26 s (360 k-points) on 4 vCPUs (Intel Xeon), summing to 65 s.", "r²SCAN relaxation, 2 runs (10 atoms): 8 s (144 k-points, 4 steps) and 18 s (360 k-points, 5 steps) on 16 vCPUs.", "r²SCAN single point with band energies (10 atoms, 180 k-points, bands at 166 k-points): 10 s on 16 vCPUs (AMD EPYC).", "Together these used 15 vCPU-minutes."]}}